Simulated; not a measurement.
{"formula": "Ca2Pt2Cd", "space_group": "Immm", "property": "phonon-limited electrical resistivity", "method": {"name": "Harmonic phonons and their coupling to the electrons by linear response in r²SCAN, without spin–orbit coupling, and then the Boltzmann equation, whose result our own script scales to the converged plasma energy", "program": "dft", "known_error": "In our tests it gave 0.35 to 1.6 times the measured resistivities of 37 compounds, and typically 0.85 times."}, "notes": ["The mesh of phonons stands for a supercell 12 Å wide. The electrons' smearing of 0.4 eV, with which the phonons were calculated, can hide a weak charge-density wave. For the sums over the Fermi surface, the phonons and their coupling were interpolated onto a much denser mesh.", "The resistivity that is given without an axis is the inverse of the conductivity's mean over directions, the mean free path is a mean too, and the plasma energy a root mean square.", "Spin–orbit coupling is left out, which may matter with Pt.", "In our tests on 20 superconductors, λ in r²SCAN was typically 1.5 times the value inferred from experiment."], "caution": "Some of these results are doubtful; see the notes after them.", "structure": {"cell": {"a": 4.442, "b": 5.88, "c": 8.524}, "sites": [["Ca", "4i", 0, 0, 0.2987], ["Pt", "4g", 0, 0.2745, 0], ["Cd", "2b", 0, 0.5, 0.5]], "relaxed_in": "r²SCAN", "starting_structure": "a calculated one from the Materials Project"}, "values": {"resistivity_300K_microohm_cm": 11, "resistivity_by_axis_300K_microohm_cm": {"a": 8.8, "b": 10, "c": 14}, "resistivity_rise_300K_percent_per_K": 0.35, "resistivity_77K_microohm_cm": 2.1, "resistivity_of_8nm_wire_along_best_of_three_axes_300K_microohm_cm": 20, "current_weighted_mean_free_path_300K_nm": 15, "drude_lifetime_300K_fs": 17, "electronic_thermal_conductivity_by_wiedemann_franz_300K_W_per_m_K": 68, "plasma_energy_eV": 5.1, "plasma_energy_by_axis_eV": {"a": 5.7, "b": 5.2, "c": 4.2}, "root_mean_square_fermi_speed_1e6_m_per_s": 0.74, "states_of_both_spins_at_fermi_level_per_eV_per_atom": 0.4, "electron_phonon_coupling_lambda": 0.25, "transport_electron_phonon_coupling": 0.24, "phonon_energy_below_which_half_of_the_transport_coupling_lies_meV": 9.9, "phonon_energy_below_which_half_of_the_resistivity_at_77K_lies_meV": 9.1}, "ground_state": {"method": "r²SCAN", "program": "dft", "energy_above_hull_meV_per_atom": 0, "magnetic_order": "none"}, "notes_on_the_results": {"notes": ["In μΩ cm, the resistivity is 1207 times the transport coupling, λ_tr, over the square of the plasma energy in eV, times 0.98 for how fully 300 K excites the phonons, and times 0.98 for the rest: the current favours the states that scatter least, and the bands change within kT of the Fermi level. The rise with temperature and the value at 77 K are by Ziman's formula, which at 77 K lay 10 to 80% above the full Boltzmann equation in our tests.", "The wire is a square one along a, the best of three directions at right angles, whose walls scatter every electron diffusely. Wires in other directions may differ: in our two tests on cubic metals, they gave up to 7% more in NiAl, and about twice as much in ReO₃.", "The mean free path isn't scaled to the converged plasma energy, and its convergence with the mesh for the Fermi surface wasn't checked. With an eighth of the points on the mesh for the Fermi surface, the resistivity comes out within 1%, and the wire's differs by 1%. The full mesh's density of states is within 3% of the converged one. The phonons' own mesh wasn't refined. At q = (0, 0.5, 0.5) and q = (0.5, 0, 0.5) in the reciprocal axes of the cell that is given, where a distortion would double the primitive cell, the phonons are merely interpolated, so an instability there could be missed."]}, "run_times": {"this_property": ["r²SCAN single point, 2 runs (5 atoms): 9 s (75 k-points) and 24 s (864 k-points) on 4 vCPUs.", "r²SCAN relaxation (5 atoms, 432 k-points, 2 steps): 24 s on 4 vCPUs (AMD EPYC).", "r²SCAN DFPT electron–phonon coupling with its ground state, Boltzmann resistivity and Eliashberg equations (5 atoms, 432 k-points, 16-point q-mesh, 8,192-point fine k- and q-mesh): 69 min on 60 vCPUs (Intel Xeon).", "Together these used 69 vCPU-hours."]}}